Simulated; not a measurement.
{"formula": "Y2Sc3", "space_group": "I4/mmm", "property": "orbital make-up of the electronic states", "method": {"name": "r²SCAN, with Löwdin's projections of the states", "program": "our DFT code", "known_error": "In our tests on 61 crystals, our DFT code and VASP agreed within 0.05 eV on a centre and 1 point on a share nine times in ten, but another choice of orbitals often changes a share by 10 to 60% of itself, and typically moves a centre by 0.1 eV, or by 0.3 for an early metal's d and 0.7 for a metal's p."}, "notes": ["Our DFT code projects the states on free atoms' orbitals, made orthogonal by Löwdin's method, and our own script averages over energy, so counts and shares are approximate.", "A shell's centre is the mean energy of the middle 80% of its filled states, over all its element's atoms, and its marks are the means around their 10% and 90% points. Its count includes its share of the bonds, so a formally empty shell has one too.", "Energies are from the Fermi level, and states are counted down to −17 eV. A shell may have gaps between its marks, so its centre is a mean and needn't be a level. Weight in a distant band can pull a mark far out, and the centre too.", "Densities of states are of both spins, and are converged to about 5%, except beside narrow peaks and in dips. Those at the Fermi level are averaged over about 0.1 eV, so beside a steep edge they take in its tail.", "The rest of the states lies in shells that aren't named, such as most elements' outer s, or in no orbital, as between the atoms. Most metals' empty p shells aren't projected on, so their neighbours' counts and shares take in part of that weight.", "The d shells of Y and Sc are wide enough to take in part of the neighbours' states, so their weight in the filled states and at the Fermi level can be too high.", "The remaining notes are on the crystal's structure and ground state.", "r²SCAN can give a metal moments that are too large, or that the real one lacks, and can choose the wrong order."], "caution": "The crystal's structure or ground state is in some doubt; see the notes after the results.", "values": {"filled_shells": {"Y 4d": {"electrons_per_atom": 2.1, "centre_eV": -0.92, "lower_mark_eV": -2.1, "upper_mark_eV": -0.1}, "Sc 3d": {"electrons_per_atom": 1.8, "centre_eV": -0.82, "lower_mark_eV": -1.9, "upper_mark_eV": -0.2}}, "states_at_the_fermi_level_per_eV_per_atom": 0.89, "mean_states_per_eV_per_atom_in_ranges_from_the_fermi_level": {"−1.5 to 0 eV": 1.27, "−0.3 to 0 eV": 1.38, "0 to 0.3 eV": 0.7, "0 to 1.5 eV": 1.63}, "shares_at_the_fermi_level_percent": {"Sc 3d": 45, "Y 4d": 41, "the rest": 14}, "states_at_the_fermi_level_per_eV_per_atom_of_its_element": {"Y 4d": 0.91, "Sc 3d": 0.67}}, "structure": {"cell": {"a": 3.519, "c": 23.17}, "sites": [["Y", "4e", 0, 0, 0.1901], ["Sc", "2a", 0, 0, 0], ["Sc", "4e", 0, 0, 0.4123]], "relaxed_in": "r²SCAN", "starting_structure": "a calculated one from the Alexandria database"}, "ground_state": {"method": "r²SCAN", "program": "our DFT code", "energy_above_hull_meV_per_atom": 79, "magnetic_order": "antiferromagnetic"}, "notes_on_the_results": {"notes": ["Within 1.5 eV of the Fermi level the density of states, per eV and atom and averaged over about 0.1 eV, is highest (2.23) at +0.85 eV. Within 1.5 eV of the Fermi level it is lowest (0.70) at +0.10 eV.", "The remaining notes are on the crystal's structure and ground state.", "Against the structure on which the magnetic orders were first compared, the lowest one's relaxation strains the crystal by up to 1.8% and shifts atoms by up to 0.14 Å."]}, "run_times": {"this_property": ["Our DFT code, r²SCAN single point with density of states (5 atoms, 10×10×10 k-mesh, 19×19×19 k-mesh for the density of states, spin-polarised): 94 s on 16 vCPUs (AMD EPYC)."]}}